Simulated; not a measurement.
{"formula": "SrWO4", "space_group": "I4_1/a", "property": "an insulator's optical gap, which is its quasiparticle gap less the exciton's binding", "method": {"name": "G₀W₀ with the Bethe–Salpeter equation, starting from the crystal as relaxed in r²SCAN", "program": "dft", "as_run": ["Optical gap by G₀W₀ and the Bethe–Salpeter equation, in the DFT code, from r²SCAN's states on its structure from r²SCAN. Spin–orbit coupling, phonons and the ions' screening are left out."], "by_quantity": ["optical gap: G₀W₀ and the Bethe–Salpeter equation, for the lowest exciton, which may be dark or indirect"], "in_general": "The lowest singlet exciton's binding energy is taken off G₀W₀'s gap from r²SCAN, which copper can make 1 eV too low. Spin–orbit coupling, phonons and the ions' screening are left out. The result missed 45 measured optical gaps above 3 eV by 0.4 eV on average, against HSE06's 0.8. It was 0.3 eV too high in d⁰ and f⁰ oxides under 5 eV, probably partly because our basis is incomplete, and averaged 0.3 too low above 5 eV. The DFT code calculates the quasiparticle levels and solves the equation. Our own scripts extrapolate both in k-points and basis, subtract the binding from the gap, and use the Wannier–Mott formula for an exciton that is too wide.", "caveats": ["No parameter was fitted to measurement, but r²SCAN is G₀W₀'s usual start here because it came nearest to measured gaps in tests, which may have included this crystal."]}, "notes": ["Optical gap by G₀W₀ and the Bethe–Salpeter equation, in the DFT code, from r²SCAN's states on its structure from r²SCAN. Spin–orbit coupling, phonons and the ions' screening are left out."], "caution": "Some of these results are doubtful; see the notes after them.", "structure": {"origin_choice": 2, "cell": {"a": 5.431, "c": 11.93}, "sites": [["Sr", "4a", 0, 0.25, 0.125], ["W", "4b", 0, 0.25, 0.625], ["O", "16f", 0.1411, 0.015, 0.7076]], "relaxed_in": "r²SCAN", "starting_structure": "a calculated one from the Materials Project"}, "values": {"optical_gap_by_G₀W₀_and_the_Bethe–Salpeter_equation_in_eV": 5.2, "energy_of_the_lowest_direct_exciton_by_G₀W₀_and_the_Bethe–Salpeter_equation_in_eV": 5.2, "excess_of_the_least_direct_gap_over_the_band_gap_by_G₀W₀_before_the_exciton_in_eV": 0, "binding_energy_of_the_exciton_that_the_optical_gap_counts_in_eV": 1.88, "band_gap_by_G₀W₀_before_the_exciton_in_eV": 7.08, "is_found_to_have_a_dark_or_weak_lowest_exciton_with_no_bright_line_within_0.4_eV_(counted_as_no_if_its_brightness_isn't_calculated)": false}, "notes_on_the_results": {"notes": ["Band gap by G₀W₀: 7.08 eV, direct, at Γ. Other k-points, in another valley or along a flat band, lie so near an edge in energy that whether the gap is direct is too close to tell. Taken at face value, the valence band is 0.03 eV lower at a point near k = (0, 0, 0.5) than at Γ, and the conduction band is 0.03 eV higher at a point near k = (0, 0, 0.5) than at Γ. Here k is in the reciprocal axes of the conventional cell.", "On r²SCAN's bands, all moved by one shift, the equation binds the lowest singlet exciton by 1.97 eV below the least direct gap, with an electronic permittivity of 3.12 in the random-phase approximation, after numerical corrections to the 1.95 and 1.95 eV that meshes of 64 and 128 k-points give. On G₀W₀'s own levels, by a run on a coarse mesh, that becomes 1.88 eV.", "The lowest singlet is dark, with an oscillator strength under 0.0001 per nm³. It sets the optical gap all the same, since it can still absorb a little, by itself or with a phonon. Where the first bright line lies isn't settled.", "Optical gap: 5.20 eV, with a numerical error of about 0.10 eV.", "Spin–orbit coupling narrows r²SCAN's gap by 0.05 eV, which isn't included."], "on_the_method": {"uncertainty_of_the_calculation": {"optical gap": "0.1 eV"}}}, "run_times": {"this_calculation": ["G₀W₀@r²SCAN quasiparticle energies with their ground state, 5 runs (12 atoms): from 15 s (4 k-points, 448 bands, 100 eV screening cutoff) to 62 s (32 k-points, 448 bands, 100 eV screening cutoff) on 4 vCPUs (Intel Xeon), summing to 3.1 min.", "G₀W₀@r²SCAN quasiparticle energies with their ground state (12 atoms, 4 k-points, 1,737 bands, 260 eV screening cutoff): 23 s on 16 vCPUs (Intel Xeon).", "r²SCAN single point with band energies, 3 runs (12 atoms): from 8 s (200 k-points, bands at 14 k-points) to 20 s (200 k-points, bands at 53 k-points) on 4 vCPUs, summing to 39 s.", "r²SCAN DFPT permittivity and Born charges with their ground state (12 atoms, 75 k-points): 33 s on 16 vCPUs (AMD EPYC).", "BSE@r²SCAN singlet and triplet excitons with their ground state and RPA screening, 5 runs (12 atoms): from 29 s (32 k-points, 17 valence and 10 conduction bands, 141 empty bands in the screening, 50 eV screening cutoff) to 6.1 min (128 k-points, 17 valence and 10 conduction bands, 141 empty bands in the screening, 50 eV screening cutoff) on 16 vCPUs, summing to 10 min.", "BSE@G₀W₀@r²SCAN singlet exciton with its quasiparticle energies and ground state (12 atoms, 4×4×4 k-mesh, 17 valence and 10 conduction bands, 400 empty bands in the screening, 100 eV screening cutoff): 10 min on 16 vCPUs (Intel Xeon).", "r²SCAN+SOC single point with band energies (12 atoms, 75 k-points, with a search for the band edges over many further k-points): 35 s on 16 vCPUs (Intel Xeon).", "Together these used 6.1 vCPU-hours."]}}